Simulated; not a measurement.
{"material": "amorphous Al₇₈Zr₂₂ oxide", "nominal_atomic_percent": {"Al": 29.89, "O": 61.69, "Zr": 8.43}, "how_its_cells_were_made": "The learned potential PET-MAD-S 1.6 cooled 6 melts of about 100 atoms (starting temperature 3500 to 4100 K) at 76 to 90 K/ps, with its pressure corrected to DFT's, to 45% of their starting temperature, and then to 300 K in a few ps. VASP, in r²SCAN+rVV10 without spin, then relaxed each glass's atoms and volume at 0 K. Springs kept the hot anions from pairing. So fast a quench leaves more disorder than a real glass has, and the composition may really crystallise or unmix.", "cell": "Number 2 of 6. One cell's values scatter about the glass's.", "atoms_in_the_cell": {"Al": 30, "O": 63, "Zr": 9}, "structure": {"method": "A learned potential's quench, last relaxed in r²SCAN+rVV10 by our DFT code.", "cubic_cell_side_angstrom": 10.347, "positions_angstrom": {"Al": [[2.7, 5.27, 7.93], [4.24, 2.69, 9.64], [8.53, 5.62, 0.28], [9.73, 8.92, 7.84], [6.23, 8.15, 0.42], [0.5, 4.16, 6.8], [4.33, 2.42, 3.32], [7.59, 0.78, 6.72], [1.36, 4.39, 10.17], [4.06, 5.59, 0.11], [2.57, 8.98, 7.31], [9.85, 7.58, 2.08], [3.59, 4.32, 5.1], [1.22, 2.25, 2.18], [4.61, 7.14, 8.3], [7.3, 8.03, 6.5], [9.08, 5.93, 7.91], [7.9, 0.25, 9.39], [7.04, 2.69, 1.17], [7.37, 2.07, 3.86], [0.15, 1.63, 5.11], [2.33, 7.98, 1.55], [0.66, 7.02, 9.39], [2.14, 1.98, 7.63], [6.47, 6.11, 2.42], [5.14, 2.12, 6.62], [6.18, 10.02, 4.24], [5.08, 10.21, 8.82], [3.92, 5.69, 2.8], [8.81, 0.63, 1.93]], "O": [[3.14, 6.93, 7.16], [2.85, 9.03, 2.89], [6.36, 3.43, 6.99], [9.18, 9.19, 2.27], [3.21, 3.87, 0.13], [0.84, 0.17, 4.36], [4.94, 7.23, 10.05], [6.49, 1.27, 5.31], [9.36, 7.49, 8.76], [5.14, 5.18, 5.44], [5.95, 2.96, 10.01], [4.04, 8.95, 8.27], [8.06, 3.94, 0.48], [7.71, 1.05, 0.6], [6.02, 2.62, 2.69], [2.98, 6.39, 1.52], [5.22, 5.24, 1.52], [1.51, 3.81, 8.42], [0.02, 5.02, 4.88], [2.88, 1.63, 2.42], [10.14, 5.43, 9.78], [0.19, 7.62, 3.72], [9.06, 0.75, 5.63], [4.8, 9.25, 5.11], [7.66, 0.36, 3.35], [9.46, 5.89, 1.89], [3.62, 4.04, 3.34], [1.73, 1.25, 9.18], [5.81, 0.72, 7.52], [7.37, 6.95, 1.09], [0.76, 3.73, 1.38], [4.73, 0.6, 3.48], [0.24, 0.91, 1.44], [9.53, 9.99, 9.32], [8.09, 1.61, 8.25], [7.52, 5.31, 3.58], [4.42, 0.92, 10.12], [0.51, 6.01, 7.27], [6.54, 9.42, 9.55], [2.56, 0.37, 6.68], [5.65, 9.13, 1.76], [7.38, 8.74, 4.88], [0.69, 7.87, 0.77], [8.13, 6.47, 6.42], [2.76, 9.28, 0.43], [8.23, 3.29, 4.82], [8.0, 9.43, 7.36], [3.86, 2.49, 7.89], [2.16, 6.06, 9.52], [5.74, 7.42, 6.94], [2.33, 4.6, 6.27], [5.21, 6.87, 3.43], [4.38, 5.31, 8.62], [2.45, 8.47, 5.53], [4.08, 2.51, 5.19], [9.05, 4.19, 7.32], [1.2, 8.69, 8.44], [8.52, 2.46, 2.47], [2.87, 6.17, 4.33], [10.13, 8.42, 6.14], [0.47, 2.66, 3.73], [0.83, 2.42, 6.47], [7.65, 5.58, 8.99]], "Zr": [[4.38, 7.29, 5.29], [4.11, 10.29, 1.58], [1.0, 10.19, 10.18], [2.92, 10.22, 4.6], [1.08, 6.72, 5.38], [7.47, 3.57, 8.72], [7.19, 4.82, 5.62], [9.4, 9.32, 4.44], [9.5, 4.25, 3.17]]}}, "density": {"method": "The volume that VASP's r²SCAN+rVV10 gave after the learned potential's quench.", "known_error": "It was 4% from the measured density (root mean square) in 45 oxide glasses and dense films.", "g_per_cm3": 3.95}, "thermal_conductivity": {"method": "Calculated by the harmonic theory of Allen and Feldman, in r²SCAN+rVV10 without spin, by our plane-wave PAW DFT code. That relaxed the cell's atoms again at its volume, to 0.003 eV/Å, and found its force constants by perturbation theory, at 500 eV and Γ. They were interpolated to 4×4×4 wavevectors, with the long-ranged forces of the Born charges. A mode's diffusivity sums its couplings to the others by the heat flux, and we gave that sum's delta function a Gaussian's standard deviation of 1.4 meV, which is four spacings of the lower half of the modes. The modes have Bose–Einstein statistics, and the structure is frozen at every temperature. Anharmonicity, the long free paths of sound waves, any electrons' heat and a film's interfaces are left out.", "known_error": "It usually reads low, and it failed its check on films. For about 55 bulk oxide glasses at room temperature, it gave a median 0.8 of the measured value, and 0.65 to 1.1 for eight in ten. About a quarter of those were measured as diffusivities, which we multiplied by our own heat capacities. For 19 oxide and nitride films the median was 0.8 too, but that range was 0.5 to 1.6, and it predicted the changes between one laboratory's films no better than assuming none. In–Zn and In–Ga–Zn oxides read 0.45 to 0.75, and no oxide of Hf or Zr could be checked. Other temperatures are nearly unchecked, and the cold values can be much lower still, as Si₃N₄'s was at 100 K.", "at_300_k_w_per_m_k": 1.28, "along_x_y_and_z_at_300_k_w_per_m_k": [1.22, 1.3, 1.32], "by_temperature_w_per_m_k": {"100 K": 0.483, "150 K": 0.765, "200 K": 0.99, "250 K": 1.16, "300 K": 1.28, "400 K": 1.44, "500 K": 1.53, "600 K": 1.59}}, "dielectric_response": {"method": "Perturbation theory in r²SCAN+rVV10 by our DFT code, on a shifted 2×2×2 mesh, with the ions' part from the harmonic modes at Γ. One soft mode can dominate that part in a cell.", "known_error": "These weren't themselves checked against measurements. In 356 oxide cells both constants were a median 2% above those of a method in VASP, whose static constant erred by about 25% against measured oxides. That one was 1.6 to 1.8 times too high for five of nine films with much La or Zr, and only 0.4 to 0.6 of the four highest measured constants, those of Nb₂O₅, SrTa₂O₆, LaLuO₃ and a bismuth borate.", "electronic_dielectric_constant": 3.38, "static_dielectric_constant": 11.9, "mean_born_charges_e": {"Al": 2.9, "O": -2.05, "Zr": 4.67}}, "run_times": ["r²SCAN+rVV10 relaxation, perturbation theory with a field and Allen–Feldman sums in our DFT code (102 atoms): 351 s on 16 vCPUs (AMD EPYC)."]}